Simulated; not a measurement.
{"property": "capture of carriers at a defect's level", "host": "bulk hexagonal BN", "formula": "BN", "space_group": "P6_3/mmc", "defect": "a vacancy of N", "symbol": "v_N", "level": "(0/-1)", "series": ["Capture at the levels of v_N in bulk hexagonal BN", "Capture at the (0/-1) level of v_N in bulk hexagonal BN, alone and with a neighbouring defect", "Capture at the (0/-1) level of defects on a site of N in bulk hexagonal BN", "Capture at the (0/-1) level of a vacancy on an anion's site, in several hosts"], "method": "Every value is calculated by DFT, and not measured, in our plane-wave PAW DFT code. Each is under its method's name: the screened hybrid HSE06; DD-r²SCAN, which is r²SCAN with a share of 1/ε∞ = 0.262 of unscreened exact exchange; the middle-range hybrid HISS; or plain r²SCAN, whose gap is too narrow. The cell has 168 sites, on the measured lattice (Wyckoff, Crystal Structures, volume 1, 1963), with one mean-value k-point and smooth cutoffs centred on 480 eV (HSE06 and HISS) and 510 eV (DD-r²SCAN and r²SCAN). Each charge's start came from a search of many sites, shapes and spins in r²SCAN and HSE06, on an earlier build. HSE06 relaxed those starts. To find two states that a downhill path joins, one charge's structure is then given the other charge and relaxed. Each method relaxed both states at those spins, and followed each along the line through the minima, with closed shells kept unpolarised. Lower electronic states were searched for at both minima's structures, and not at the other points. The points take a looser SCF tolerance than the default, which moved a test's energy by under 0.2 meV. Where the carrier leaves its orbital on the defect, the difference of the two curves is extended as a straight line. Levels have Kumagai and Oba's correction (Phys. Rev. B 89, 195205), and count from that method's own band edges. The ions beyond the cell are added, as a second vibration that a point charge displaces, to the relaxation energies, Huang–Rhys factors, light, barriers and cross-sections. Cross-sections follow Alkauskas, Yan and Van de Walle (Phys. Rev. B 90, 075202), on each method's anharmonic curves. All take HSE06's electron–phonon coupling with the bands within 26 meV of the edge, uncorrected for the cell's charge, and a point charge's Sommerfeld factor at HSE06's harmonic mean mass. That analysis is by our own code. There is no spin–orbit coupling, dispersion term, vibrational entropy or narrowing of the gap by vibrations.", "lab_check": {"result": "This kind missed most of the marks that were set before it was compared with measurements. Only its levels passed. The figures are HSE06's, mostly for Si, Ge and GaN, and no gate oxide or silicon nitride was checked.", "levels": "Passed in HSE06 and DD-r²SCAN, and missed in the other two. 55 of 57 were found, and missed by 0.13 eV on average (10% of the gap), and by up to 0.67. DD-r²SCAN's missed by 0.13, HISS's by 0.18 and r²SCAN's by 0.28. Differences within a host missed by 0.14 eV, which is 90% of their mean size, though those over 0.2 eV had the right sign in 93% of pairs. The only three in oxides (Ga₂O₃ and ZnO) were all about 0.4 eV too shallow (34 to 71% of their depth). HSE06's gaps of GaN and AlN are 8% too narrow, and the other hybrids' 5 to 16% too wide. Oxides' gaps may be further off.", "relaxation_energies": "Missed. 20 were too large by 0.17 eV on average (53% of the measured mean), as an offset and not a factor, and the other hybrids' were larger still. In GaN about 0.07 eV of that comes from how the measured ones are defined. Changes within a host were good to 28%, and those over 0.1 eV had the right sign in 96% of pairs. Ten phonon energies were 37% too low, largely as they leave out the ions beyond the cell.", "light": "Missed. All 16 energies were too low, by 0.45 eV on average (17%; DD-r²SCAN's missed by 12% and HISS's by 11%) and by up to 1.3 in ZnO, though changes over 0.2 eV within a host all had the right sign. Ten widths in GaN were within 11% on average, but their order was unreliable.", "cross_sections": "Missed badly. 30 of 44 got a value. The 16 that release under three times their relaxation energy were off by a median factor of 10, and by up to 10⁵. The other 14 were off by a median factor of about 6,000, and by up to 10¹⁰ or more, nearly all too low, as were all 7 at attractive centres.", "barriers": "Missed. The cross-sections' own had a value for only 11, which missed by 0.02 eV on average, or as much as their size. Of the 16 classical barriers on the curves, 8 were under 0.1 eV, and the rest were 0.12 to 2.3 eV. So a high barrier or a small cross-section here doesn't show that the real capture is slow."}, "known_error": "A random sample, of 69 levels of 25 defects, was repeated in HSE06 in a cell about twice as large, at one k-point. In gaps over 2 eV the levels moved by 0.3% of the gap on average, the relaxation energies by 1.5% of their mean and the barriers by 5% of theirs. In narrower gaps those were 1.3%, 7% and 27%, the last mostly in a few cases. Cross-sections typically moved under twofold, but at worst by over 10⁵ (in Ge). By the later, fuller set of those repeats, about one in nine distances between the minima, and one in seven Huang–Rhys factors, moved by 10% or more. Searching 26 crossings in all coordinates changed their barriers by about 20% of their mean, and lowered 5 by over 0.1 eV. In a small cell, VASP's HSE06 repeated 172 sums of the two relaxation energies to 0.3% of their mean in the wider gaps, and to 0.5% in the narrower. In one more it ended in another electronic state, and was 55% higher. A barrier that rests on an extended curve is rough. Searching 61 defects again, with three times the random moves, found a lower state at 7 of their 183 stable charges (4%).", "definitions": "Q is the mass-weighted distance along the straight line from the higher charge's minimum (x = 0) to the lower's (x = 1). A charge's relaxation energy is its energy at the other's structure above its own minimum. Its phonon energy is from the cell's curvature along Q about that minimum, and its Huang–Rhys factor counts the phonons in its relaxation. A barrier on the curves is the least classical energy at which the two states meet, with the carrier at its band's edge. Tunnelling or a crossing off the line can make a real activation energy far lower, and a repulsive centre's field adds to it. Marcus's is (released − λ)²/4λ, for the mean relaxation energy λ, where the two are within twofold. A capture is inverted if it releases more than the final charge's relaxation energy. Light's energies are vertical ones, between the level and that band's edge. They're given where they lie in the gap and both charges keep the carrier on the defect, and don't show that it glows. A width is at half height, for a Gaussian. It takes one vibration along the line for all those in the cell, and so is narrower than they would give wherever soft and stiff ones both take part. A cross-section is for direct capture by many phonons alone, into one final structure, and is the coefficient over √(3kT/m), with the density-of-states mass. It leaves out capture through excited or hydrogen-like states, other vibrations, Auger capture and light, so a real one can be far larger. The carrier is taken to be in its band, though many oxides trap holes by themselves. A host's atom between the sites, with an empty site beside it, has sometimes just swung aside by about 1 Å, with its bonds whole. A small v is a vacancy.", "band_gap_eV": {"HSE06": 5.54, "DD-r²SCAN": 6.74, "HISS": 6.26, "r²SCAN": 4.79}, "level_above_valence_band_eV": {"HSE06": 4.28, "DD-r²SCAN": 5.1, "HISS": 4.95, "r²SCAN": 3.76}, "distance_between_the_minima_u½Å": {"HSE06": 1.79, "DD-r²SCAN": 2.01, "HISS": 2.12, "r²SCAN": 1.84}, "longest_move_of_an_atom_Å": {"HSE06": 0.23, "DD-r²SCAN": 0.26, "HISS": 0.27, "r²SCAN": 0.23}, "part_of_each_relaxation_energy_from_ions_beyond_the_cell_eV": 0.12, "states": [{"charge": 0, "net_spin_μB": 1, "structure_in_HSE06": "A 3-fold site of N is empty.", "relaxation_energy_eV": {"HSE06": 0.77, "DD-r²SCAN": 0.89, "HISS": 0.93, "r²SCAN": 0.76}, "phonon_energy_meV": {"HSE06": 40, "DD-r²SCAN": 42, "HISS": 41, "r²SCAN": 39}, "Huang_Rhys_factor": {"HSE06": 17.0, "DD-r²SCAN": 19.0, "HISS": 20.0, "r²SCAN": 17.0}}, {"charge": -1, "net_spin_μB": 0, "structure_in_HSE06": "A 3-fold site of N is empty.", "relaxation_energy_eV": {"HSE06": 0.6, "DD-r²SCAN": 0.69, "HISS": 0.73, "r²SCAN": 0.58}, "phonon_energy_meV": {"HSE06": 39, "DD-r²SCAN": 39, "HISS": 38, "r²SCAN": 37}, "Huang_Rhys_factor": {"HSE06": 13.0, "DD-r²SCAN": 15.0, "HISS": 16.0, "r²SCAN": 13.0}}], "electron_capture": {"reaction": "v_N(0) + e⁻ → v_N(-1)", "centre": "neutral", "energy_released_eV": {"HSE06": 1.26, "DD-r²SCAN": 1.64, "HISS": 1.31, "r²SCAN": 1.03}, "Marcus's_barrier_eV": {"HSE06": 0.12, "DD-r²SCAN": 0.22, "HISS": 0.07, "r²SCAN": 0.05}, "emitted_light_eV": {"HSE06": 0.66, "DD-r²SCAN": 0.94, "HISS": 0.58, "r²SCAN": 0.45}, "its_width_at_0_K_eV": {"HSE06": 0.44, "DD-r²SCAN": 0.46, "HISS": 0.46}, "absorbed_light_that_frees_the_carrier_eV": {"HSE06": 2.04, "DD-r²SCAN": 2.53, "HISS": 2.24, "r²SCAN": 1.79}, "direct_multiphonon_cross_section_at_300_K_cm²": {"HSE06": 9.5e-17, "DD-r²SCAN": 7.8e-18, "HISS": 2.7e-16, "r²SCAN": 5.3e-16}, "its_range_among_the_hybrids_in_decades": 1.5, "in_HSE06": {"coupling_eV_per_u½Å": 0.021, "coupling_taken_at": "v_N(-1)", "Sommerfeld_factor_at_300_K": 1.0, "coefficient_at_300_K_cm³_per_s": 1e-09, "cross_section_cm²": {"150 K": 1e-16, "450 K": 1e-16}, "its_activation_energy_near_300_K_eV": 0.0}}, "hole_capture": {"reaction": "v_N(-1) + h⁺ → v_N(0)", "centre": "attractive", "energy_released_eV": {"HSE06": 4.28, "DD-r²SCAN": 5.1, "HISS": 4.95, "r²SCAN": 3.76}, "barrier_rests_on_an_extended_curve_in": "r²SCAN", "barrier_on_the_curves_eV": {"HSE06": "over 2.5", "DD-r²SCAN": "over 2.5", "HISS": "over 2.5", "r²SCAN": "over 2.5"}, "Marcus's_barrier_eV": {"HSE06": "over 2.5", "DD-r²SCAN": "over 2.5", "HISS": "over 2.5", "r²SCAN": "over 2.5"}, "emitted_light_eV": {"HSE06": 3.51, "DD-r²SCAN": 4.21, "HISS": 4.02, "r²SCAN": 3.0}, "its_width_at_0_K_eV": {"HSE06": 0.54, "DD-r²SCAN": 0.55, "HISS": 0.56, "r²SCAN": 0.53}, "absorbed_light_that_frees_the_carrier_eV": {"HSE06": 4.88, "DD-r²SCAN": 5.79, "HISS": 5.68, "r²SCAN": 4.33}, "doubts_on_the_cross_section": "In HSE06 the capture releases over three times its relaxation energy, where one vibration gives far too little, and other routes usually take over. An attractive centre often captures much faster through its hydrogen-like states.", "direct_multiphonon_cross_section_at_300_K_cm²": {"HSE06": "under 1e-24", "DD-r²SCAN": "under 1e-24", "HISS": "under 1e-24", "r²SCAN": "under 1e-24"}, "in_HSE06": {"coupling_eV_per_u½Å": 0.013, "coupling_taken_at": "v_N(0)", "Sommerfeld_factor_at_300_K": 37.0}}, "agreement_between_methods": {"the_level_lies": {"in the gap's upper half": "HSE06, DD-r²SCAN, HISS and r²SCAN"}, "the_lower_barrier_on_the_curves_is": {"the electron's": "HSE06, DD-r²SCAN, HISS and r²SCAN"}, "the_electron's_capture_is": {"inverted": "HSE06, DD-r²SCAN, HISS and r²SCAN"}, "the_hole's_capture_is": {"inverted": "HSE06, DD-r²SCAN, HISS and r²SCAN"}, "range_of_λ_among_the_hybrids_as_percent_of_its_mean": 19}, "atoms_in_HSE06": {"orbital_that_takes_the_carrier": "By Löwdin's projections at x = 0.5 and one k-point, which can make like atoms differ, it has 25% on B3 (mostly p), 22% on B2 (mostly p) and 22% on B1 (mostly p), and 3% on the half of the atoms that is furthest from the defect.", "bonds_and_near_distances_that_change_most_Å_from_0_to_-1": ["B2–B3 2.414 → 2.063", "B2–B1 2.200 → 2.031", "B2–N3 1.459 → 1.570", "N2–B2 1.482 → 1.569", "B3–N4 1.439 → 1.506", "B1–B3 2.450 → 2.415", "N5–B3 1.437 → 1.471", "B1–N1 1.477 → 1.510", "B4–N6 1.454 → 1.483"], "shortest_distances_between_a_vacancy's_neighbours_Å": ["B–B 2.20 → 2.03 (2.50 in the perfect crystal)", "B–B 2.41 → 2.06 (2.50 in the perfect crystal)", "B–B 2.45 → 2.41 (2.50 in the perfect crystal)"], "columns": "atom | place at x = 0, in Å from the defect's middle | move to x = 1, in Å | moments at x = 0 and 1, in μB | Bader charges likewise", "nearest_atoms": ["B1 | 0.07 1.29 -0.12 | 0.03 -0.04 -0.20 | 0.16 0.00 | 1.54 1.37", "B2 | 1.15 -0.62 -0.10 | -0.21 0.06 0.09 | 0.15 0.00 | 1.52 1.19", "B3 | -1.23 -0.75 0.26 | 0.15 -0.01 0.07 | 0.30 0.00 | 1.61 1.38", "N1 | -1.20 2.06 -0.10 | 0.01 -0.01 -0.09 | 0.01 0.00 | -2.28 -2.28", "N2 | 1.20 -2.10 -0.10 | -0.03 -0.01 -0.08 | 0.01 0.00 | -2.28 -2.25", "N3 | 2.46 0.01 0.03 | -0.07 0.00 0.14 | 0.02 0.00 | -2.29 -2.25", "N4 | -2.47 -0.03 0.10 | 0.07 -0.01 0.09 | 0.03 0.00 | -2.30 -2.28", "N5 | -1.25 -2.17 0.09 | 0.01 -0.02 -0.02 | 0.03 0.00 | -2.30 -2.29", "B4 | 3.72 -0.72 0.01 | -0.07 0.01 0.07 | 0.01 0.00 | 2.28 2.27", "N6 | 4.99 -0.01 0.02 | -0.03 0.00 0.05 | 0.00 0.00 | -2.28 -2.28"]}, "curves_in_HSE06": {"columns": "x | Q in u½Å | the cell's energy in eV above its own minimum, of v_N(0) | of v_N(-1). Brackets mark a point that the curve leaves out, as one charge's electrons are changing their state there or before it, and a dash one that wasn't obtained.", "points": ["-1.93 | -3.46 | 2.608 | (4.121)", "-1.45 | -2.59 | 1.416 | 2.778", "-0.97 | -1.74 | 0.614 | 1.768", "-0.47 | -0.85 | 0.140 | 0.996", "0.00 | 0.00 | 0.000 | 0.481", "0.25 | 0.45 | 0.039 | 0.281", "0.50 | 0.90 | 0.158 | 0.131", "0.75 | 1.34 | 0.361 | 0.035", "1.00 | 1.79 | 0.654 | 0.000", "1.51 | 2.70 | 1.569 | 0.178", "1.91 | 3.42 | 2.644 | 0.650", "2.27 | 4.07 | 3.969 | 1.454", "2.61 | 4.67 | 5.594 | 2.663"]}, "host_crystal": {"primitive_cell_Å": ["2.5040 0.0000 0.0000", "-1.2520 2.1685 0.0000", "0.0000 0.0000 6.6610"], "supercell_matrix": [[-2, 3, -1], [-2, 3, 1], [5, 3, -1]], "nearest_image_Å": 12.8, "means_over_directions_in_r²SCAN": {"optical_permittivity": 3.82, "static_permittivity": 5.16, "mean_longitudinal_optical_phonon_meV": 189}, "masses_of_one_band_and_valley_in_HSE06": {"electron": {"density_of_states": 1.2, "harmonic_mean": 0.63}, "hole": {"density_of_states": 2.4, "harmonic_mean": 1.3}}}, "run_times": ["HSE06 relaxation and search for lower electronic states in our DFT code, 3 runs (167 atoms): 16 to 23 s each on one H100.", "HSE06 in our DFT code: both charges' relaxations, the points of both curves, and the searches for lower electronic states (167 atoms): 107 s on one H100.", "HSE06 relaxation of the perfect supercell, and band edges in the primitive cell, in our DFT code (168 atoms): 11 s on one H200.", "HSE06 electron–phonon couplings with the band edges in our DFT code (167 atoms): 143 s on one H100.", "DD-r²SCAN in our DFT code: both charges' relaxations, the points of both curves, and the searches for lower electronic states (167 atoms): 142 s on one H100.", "DD-r²SCAN relaxation of the perfect supercell, and band edges in the primitive cell, in our DFT code (168 atoms): 18 s on one H200.", "HISS in our DFT code: both charges' relaxations, the points of both curves, and the searches for lower electronic states (167 atoms): 148 s on one H100.", "HISS relaxation of the perfect supercell, and band edges in the primitive cell, in our DFT code (168 atoms): 29 s on one H100.", "r²SCAN in our DFT code: both charges' relaxations, the points of both curves, and the searches for lower electronic states (167 atoms): 429 s on 32 vCPUs (AMD EPYC 9755).", "r²SCAN relaxation of the perfect supercell, and band edges in the primitive cell, in our DFT code (168 atoms): 11 s on 32 vCPUs (AMD EPYC)."]}